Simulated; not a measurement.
{"formula": "Pd5Cu2Au4", "space_group": "C2/m", "property": "Mössbauer parameters", "of": {"nucleus": "197Au"}, "method": {"name": "r²SCAN", "program": "dft", "known_error": "Those of linear gold(I) were 11 to 38% too small, and those of square-planar gold(III) up to 1.9 mm/s off, most of all where the measured one is near zero."}, "notes": ["Spin–orbit coupling is left out, which can move the gradients at and beside Au. In our tests it moved some heavy elements' by next to nothing, and Bi's in Bi₂Se₃ by over half."], "caution": "Some of these results are doubtful; see the notes after them.", "values": {"sites": {"Au1": {"isomer_shift_mm_per_s": null, "quadrupole_splitting_mm_per_s": 0.22, "Vzz_1e21_V_per_m2": 2.06, "asymmetry": 0.29, "Vzz_axis": "at 69° to its shortest bond (to Pd)"}, "Au2": {"isomer_shift_mm_per_s": null, "quadrupole_splitting_mm_per_s": 0.51, "Vzz_1e21_V_per_m2": 4.79, "asymmetry": 0.13, "Vzz_axis": "along b"}}}, "structure": {"cell": {"a": 14.285, "b": 3.918, "c": 6.213, "beta": 104.49}, "sites": [["Pd", "2a", 0, 0, 0], ["Pd", "4i", 0.2724, 0, 0.371], ["Pd", "4i", 0.365, 0, 0.8092], ["Cu", "4i", 0.0925, 0, 0.4494], ["Au", "4i", 0.1813, 0, 0.9041], ["Au", "4i", 0.4562, 0, 0.2802]], "relaxed_in": "r²SCAN", "starting_structure": "a calculated one from the Alexandria database"}, "ground_state": {"method": "r²SCAN", "program": "dft", "energy_above_hull_meV_per_atom": 33, "magnetic_order": "none"}, "notes_on_the_results": {"notes": ["The parameters are for atoms at rest. Velocities are for the γ ray of 77.3 keV. The splitting has the sign of eQVzz, for the ground level's tabulated quadrupole moment Q of +547 mb (Stone, IAEA, INDC(NDS)-0833, 2021). A site's number counts its element's sites in the structure's order.", "At Au1 the isomer shift comes out as +0.58 mm/s.", "At Au1, a coarser mesh of k-points changes the quadrupole splitting by 0.01 mm/s.", "At Au2 the isomer shift comes out as +0.86 mm/s.", "By Löwdin's projections in the DFT code, Au1's d orbitals hold 9.74 electrons, and dxy + dx²−y² − (dxz + dyz)/2 − dz² is 0.00, with z along the axis of Vzz; Au2's d orbitals hold 9.74 electrons, and dxy + dx²−y² − (dxz + dyz)/2 − dz² is −0.01, with z along the axis of Vzz. These counts move charge from anions to cations, so they compare only between sites with like neighbours, and to about 0.03 electron. A positive imbalance makes Vzz more positive, but uneven p orbitals, which aren't counted, often outweigh it.", "The isomer shift is against a source in Pt, from the density at the nucleus by a straight line that is fitted to the measured shifts of 12 sites. It misses those by nearly a fifth of their range, so the shift isn't given as a value."]}, "run_times": {"this_property": ["r²SCAN single point with electric field gradients (11 atoms, 1,250 k-points): 47 s on 16 vCPUs (Intel Xeon).", "r²SCAN single point with electric field gradients on a coarser k-mesh as a check (11 atoms, 600 k-points): 89 s on 4 vCPUs (Intel Xeon).", "r²SCAN single point (11 atoms, 600 k-points): 37 s on 16 vCPUs (AMD EPYC).", "Together these used 28 vCPU-minutes."]}}